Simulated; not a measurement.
{"formula": "Ag6CrF12", "space_group": "R-3", "property": "lattice thermal conductivity", "of": {"temperature_K": 300}, "method": {"name": "the phonons' Boltzmann equation with three-phonon, four-phonon and isotope scattering but none by electrons or spins, and wave-like tunnelling between branches, on forces from r²SCAN", "program": "The DFT code, phono3py 4.13 and FourPhonon 1.3, with our own scripts for the force constants", "known_error": "In our tests near 300 K, some in PBEsol, crystals that were too anharmonic for this method or had imaginary modes came out at 0.3 to 4 times the measured value."}, "notes": ["The crystal is taken as perfectly ordered, and any mixing of its elements on one kind of site, as in a solid solution, would usually lower the conductivity, and greatly if their masses differ widely.", "An element's sites are numbered in the order in which the structure lists them.", "The supercells' electrons are smeared by 0.2 eV, which weakens any anomaly that comes from the Fermi surface.", "Wavevectors q are in the reciprocal axes of the conventional cell. After ≡ comes the shortest equivalent one.", "The remaining notes are on the crystal's structure and ground state.", "Without a U, r²SCAN can turn an insulating oxide or halide with moments into a metal.", "r²SCAN can give a metal moments that are too large, or that the real one lacks, and can choose the wrong order."], "caution": "Some of these results are doubtful; see the notes after them.", "values": {"conductivity_W_per_m_K": null}, "structure": {"cell": {"a": 9.935, "c": 9.559}, "sites": [["Ag", "18f", 0.0439, 0.2529, 0.6555], ["Cr", "3a", 0, 0, 0], ["F", "18f", 0.02, 0.2286, 0.3974], ["F", "18f", 0.0451, 0.176, 0.8921]], "relaxed_in": "r²SCAN", "starting_structure": "a calculated one from the Alexandria database"}, "ground_state": {"method": "r²SCAN", "program": "dft", "energy_above_hull_meV_per_atom": 0, "magnetic_order": "ferrimagnetic"}, "notes_on_the_results": {"notes": ["The conductivity isn't settled, since at 300 K the calculated widths of its phonons are on average 17.5% of their frequencies, counting none as over 100%, and we trust this perturbation theory only up to 8%. The fitted force constants give no imaginary phonon.", "The solution itself came to 0.68 W/(m K), as a mean over directions. That and the figures below may be far off, and count as no values. In our tests, crystals that were too anharmonic mostly came out at 0.4 to 0.9 times their measured conductivities, but CuI at 4 times. The force constants were fitted to the forces in 74 randomly displaced supercells, without the long-range forces of Born charges, which need a gap.", "By direction, the solution came to 0.70 W/(m K) in the plane of a and b, and 0.63 along c.", "The forces are those of the ferrimagnetic state that was calculated, at 0 K. Heat that the spins carry is left out, and so is their scattering of phonons. That scattering would lower the lattice's part, above all where the spins are disordered. In r²SCAN the crystal has no gap, or one of under 0.1 eV. Heat that electrons carry, which is most of a good metal's, is left out, and so is their scattering of phonons. In our test, InAs, InSb and black phosphorus, whose calculated gaps are under 0.1 eV, came within 13% of their measured conductivities. Cu, TiC and θ-TaN came within 15% of the lattice's part in published calculations that have that scattering, but W was 4 times as high. Al was about 2 to 3.5 times as high as published even without it. TiN, HfN, TaC and NbC, which were checked for their high values, were 4 to 9 times as high as published lattice parts.", "The heat capacity is 2.61 MJ/(m³ K). In displacements as large as classical thermal motion's, the cubic forces are 27% of the harmonic ones. The strongest bonds set that figure, which says little of a loosely held atom. Over all the modes, most of which carry little heat, the phonons' widths are on average 17.5% of their frequencies. Four-phonon collisions make 29% of the scattering of those that carry the heat.", "Half of the heat is carried by phonons below 29 cm⁻¹, and nine tenths below 116, in a spectrum that reaches 522 and whose widest gap runs from 444 to 503. Half is carried by free paths of over 3.6 nm, in modes that hold 0.58% of the heat capacity. Half is carried by phonons that are faster than 1.4 km/s, and half by those that live longer than 2.2 ps. These medians follow whichever modes still carry the heat, so more scattering can raise them.", "By frequency, in steps of 25 cm⁻¹ from zero, the shares of the heat are 34, 37, 10, 7, 3, 2, 1, 0, 1 and 1%, with 4% above 250. By branch, counted from the lowest at each wavevector, the first 6 carry 23, 22, 23, 3, 3 and 2%, and the other 51 together 24%.", "These are the 8 modes with the largest shares of the heat on this mesh of 375 wavevectors, each with its number of equivalent wavevectors, its frequency, speed and lifetime, and their joint share: branch 3 at q = (1/5, 0, 0), ×6, 29 cm⁻¹, 3.5 km/s, 3.7 ps, 9.0%; branch 1 at q = (1/5, 0, 0), ×6, 10 cm⁻¹, 1.4 km/s, 17 ps, 6.1%; branch 3 at q = (0, 1/5, 1/5), ×6, 39 cm⁻¹, 3.4 km/s, 2.3 ps, 4.5%; branch 2 at q = (1/5, 0, 0), ×6, 12 cm⁻¹, 1.5 km/s, 9.7 ps, 4.4%; branch 3 at q = (1/5, 0, 1/5), ×6, 37 cm⁻¹, 3.2 km/s, 2.2 ps, 3.6%; branch 3 at q = (0, 0, 1/5), ×2, 27 cm⁻¹, 3.8 km/s, 3.6 ps, 3.3%; branch 1 at q = (1/5, 0, 1/5), ×6, 14 cm⁻¹, 1.4 km/s, 7.8 ps, 2.4%; branch 1 at q = (0, 0, 1/5), ×2, 9 cm⁻¹, 1.3 km/s, 20 ps, 2.1%. The modes nearest Γ also stand for the longer waves that the mesh misses, so their shares, and those of the lowest frequencies, depend on the mesh. The four-phonon rates are sampled at random, so the lifetime and share of a mode that is scattered mostly that way can be far off.", "It would be 15% higher without four-phonon scattering, the same with one isotope of each element, and the same by relaxation times. Tunnelling between modes gives 67% of it, or 0.45 W/(m K), which is left out of the shares of the heat above. Our own correction for the longest sound waves, which phono3py's mesh samples poorly, gives 6% of the conductivity. In grains of 100 nm, whose walls scatter every phonon, it is 0.66 W/(m K), or 97% as much. That includes 0.45 W/(m K) of tunnelling, which was calculated again with the walls' scattering added to the modes' widths. Of the heat in those grains, tunnelling aside, half is carried below 31 cm⁻¹ and nine tenths below 125, and the lowest three branches carry 66%. With tunnelling, the conductivity within such a grain is 0.68 W/(m K) along a, 0.68 along b and 0.61 along c. Tunnelling isn't calculated again for the mean values without four-phonon scattering and with one isotope of each element, but is held at 0.45 W/(m K).", "By the fitted force constants, the lowest optical mode at Γ is 53 cm⁻¹, moving the atoms mostly perpendicular to c, with 69% of its kinetic energy on Ag and 31% on F (24% on F1); and the lowest mode of the waves that double the cell, at q = (0, 0, 3/2) ≡ (0, 1, 1/2), is 32 cm⁻¹, with 51% of its kinetic energy on F (37% on F1 and 14% on F2) and 43% on Ag. Under 40 cm⁻¹ the fit can be off by tens of cm⁻¹, and can hide a weak instability. A mode can be low because its atoms are heavy, so these shares needn't show which atom is held most loosely.", "At 300 K its phonons are strongly damped. Heat then also shifts their frequencies, which is left out, and can change the value by a third or more.", "A separate calculation of its harmonic spectrum, by frozen waves, found no imaginary mode at its own wavevectors.", "The remaining notes are on the crystal's structure and ground state.", "A non-collinear magnetic order, of which none was calculated, is likely to be lower."]}, "run_times": {"this_property": ["Drawing of randomly displaced supercells: 2 s on 4 vCPUs (Intel Xeon).", "r²SCAN single point, 78 runs (spin-polarised): from 44 s (57 atoms, 18 k-points) to 6.3 min (95 atoms, 36 k-points) on 16 vCPUs, summing to 2.5 h.", "phono3py and FourPhonon, phonon Boltzmann transport with three-phonon scattering and randomly sampled four-phonon processes, after a fit of force constants to given forces (19 atoms, 375 three-phonon q-points): 2.7 min on 16 vCPUs (Intel Xeon).", "Together these used 41 vCPU-hours."]}}